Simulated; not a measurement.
{"formula": "GdRu2Al10", "space_group": "Cmcm", "property": "Mössbauer parameters", "of": {"nucleus": "155Gd"}, "method": {"name": "r²SCAN", "program": "dft", "known_error": "In our tests its isomer shifts missed 17 measured ones by 0.02 mm/s on average, of a range of 0.7."}, "notes": ["The parameters are for atoms at rest. Velocities are for the γ ray of 86.5 keV. The coupling is eQVzz, for the ground level's tabulated quadrupole moment Q of +1270 mb (Stone, IAEA, INDC(NDS)-0833, 2021).", "The isomer shift is against a source in SmPd₃, from the density at the nucleus by a straight line that is fitted to the measured shifts of 17 sites. Thirteen of those sites are in closely related silicides, and none is in an oxide. In our tests on three metals, Vzz was 0.4 to 1.6 times the measured one.", "Spin–orbit coupling is left out, which can move the gradients at and beside Gd. In our tests it moved some heavy elements' by next to nothing, and Bi's in Bi₂Se₃ by over half.", "The gradients are those of the magnetic state, whose order, uneven filling of the orbitals or slight distortion can give a site a gradient or an asymmetry that the structure's symmetry forbids.", "Where the asymmetry is near 1, the signs and Vzz's axis say little.", "The remaining notes are on the crystal's structure and ground state.", "r²SCAN can choose the wrong magnetic order in a metal."], "values": {"sites": {"Gd": {"isomer_shift_mm_per_s": 0.53, "quadrupole_coupling_mm_per_s": -0.91, "Vzz_1e21_V_per_m2": -2.06, "asymmetry": 0.87, "Vzz_axis": "along b"}}}, "structure": {"cell": {"a": 9.032, "b": 10.213, "c": 9.096}, "sites": [["Gd", "4c", 0, 0.1258, 0.25], ["Ru", "8d", 0.25, 0.25, 0], ["Al", "8e", 0.2263, 0, 0], ["Al", "8f", 0, 0.1587, 0.6004], ["Al", "8f", 0, 0.377, 0.0503], ["Al", "8g", 0.1497, 0.6304, 0.25], ["Al", "8g", 0.2258, 0.3646, 0.25]], "relaxed_in": "r²SCAN", "starting_structure": "a calculated one from the Materials Project"}, "ground_state": {"method": "r²SCAN", "program": "dft", "energy_above_hull_meV_per_atom": 0, "magnetic_order": "antiferromagnetic"}, "notes_on_the_results": {"notes": ["No hyperfine field is given, since in our tests at Eu and Gd its contact part was 3 to 8 times the whole measured field."]}, "run_times": {"this_property": ["r²SCAN single point with electric field gradients, 4 runs (52 atoms, spin-polarised): from 7.9 min to 31 min (both of those: 128 k-points) on 32 vCPUs, summing to 66 min."]}}